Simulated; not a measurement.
{"formula": "Ca6Sb2AsP", "space_group": "P2_1/c", "property": "point defect", "of": {"defect": "Sb on P's site"}, "method": {"name": "r²SCAN+rVV10 supercell at one k-point, searched from several starting structures in PBEsol, corrected for its size, and set against HSE06's band edges", "program": "VASP 6.6.1, with our DFT code for the band edges and the permittivity, and pydefect 0.10.1 for the correction", "known_error": "This sort of defect wasn't checked systematically, but donors' levels deeper than 0.1 eV were 0.4 eV from measured ones on average, and anion vacancies' 0.6 eV, and localised holes were up to 0.8 eV too deep; formation energies were 0.5 eV off for Schottky and Frenkel pairs, nearly all in halides, and a like calculation of neutral oxygen vacancies was 0.8 eV off."}, "notes": ["Charges from +2 to −2 were calculated, in a supercell of 60 atoms whose images lie 10.8 Å apart. There, at one mean-value k-point, away from Γ, VASP relaxed 16 defect structures with PBEsol, and then, with r²SCAN+rVV10, the best at each charge that the defect held. A relaxation stops, often at its first step in the second functional, once it is predicted to gain under 4 meV more in the first or 8 meV in the second, and that gain is counted. One that runs out of steps may have up to 50 meV left. The size correction (after Kumagai and Oba) uses a static permittivity of 16 to 28 by axis.", "The remaining notes are on the crystal's structure and ground state.", "The gap in r²SCAN+rVV10 is typically 20 to 30% too narrow, by our tests."], "caution": "Some of these results are doubtful; see the notes after them.", "structure": {"cell": {"a": 7.446, "b": 7.862, "c": 12.933, "beta": 125.13}, "sites": [["Ca", "4e", 0.1357, 0.1926, 0.4413], ["Ca", "4e", 0.251, 0.6976, 0.4402], ["Ca", "4e", 0.3712, 0.0525, 0.2526], ["Sb", "4e", 0.2296, 0.0696, 0.7498], ["As", "2a", 0, 0, 0], ["P", "2d", 0.5, 0, 0.5]], "relaxed_in": "r²SCAN+rVV10", "starting_structure": "a calculated one from the Alexandria database"}, "values": {"host_band_gap_eV": 1.69, "stable_charges": [1, 0], "transition_levels": [{"charges": "+1/0", "above_valence_band_eV": 0.2, "below_conduction_band_eV": 1.5}], "formation_energy_with_fermi_level_at_valence_band_top_eV": {"+2": 0.71, "+1": 0.62, "0": 0.82}, "formation_energy_with_fermi_level_in_mid_gap_eV": 0.82, "growth_for_these_energies": {"favours_the_defect": "most", "chemical_potentials_from_elements_at_0_K_eV": {"Sb": -1.34, "P": -1.66}, "in_equilibrium_with": ["the phases into which the crystal would decompose, in its place", "solid Ca₃As₂ from our own calculations", "solid Ca₁₆Sb₁₁ from Alexandria", "solid Ca₅Sb₂As (structure by analogy)", "solid Ca₃SbP from Alexandria"]}, "unpaired_electrons": {"+1": 1, "0": 0}}, "ground_state": {"method": "r²SCAN+rVV10", "program": "our DFT code", "energy_above_hull_meV_per_atom": 13, "magnetic_order": "none"}, "notes_on_the_results": {"notes": ["Aligned by the mean electrostatic potential, HSE06's valence-band top lies 0.17 eV below r²SCAN+rVV10's, and its conduction-band bottom 0.10 eV above r²SCAN+rVV10's, whose gap is 1.43 eV with the supercell's settings. These values leave out spin–orbit coupling, which narrows the ground state's gap by 0.07 eV. Unless it is said below, a deep level stays put while those edges move, so its depth changes by that edge's shift.", "At the level (+1/0) the hole is localised on a pair of Sb that were 4.32 Å apart. Its energy is taken from the orbital that it empties, in the distorted cell with that orbital filled, since r²SCAN would spread it out, and moves with the valence-band top from r²SCAN to HSE06. In our tests holes that spread this far over their neighbours came out 0.2 to 0.3 eV too deep in a cell of the usual size.", "At a charge of 0, it has 6 Ca at 2.98 Å, where P had 6 Ca at 2.79 to 2.84 Å. At a charge of +1 the defect has the localised hole. It is shared by two Sb, which close from 4.32 to 4.08 Å and hold 33% and 19% of its orbital.", "At a charge of +2 it or the atoms near it can rearrange, but the best such structure that was found misses being stable by 0.09 eV where it comes nearest: it has 6 Ca at 3.00 to 3.20 Å and 1 Sb at 3.04 Å, where P had 6 Ca at 2.79 to 2.84 Å, and lies 0.5 Å off the site, and one Sb atom has moved 0.8 Å towards the defect's site.", "These energies put the crystal 13 meV per atom above its competing phases of other formulas, which is within the functional's error, so it is taken as level with them, which narrows the chemical potentials' range or fixes them.", "The following capture's numbers are only for information, and aren't settled, since the carrier is loosely trapped, and in GaN such a one's emission came out 0.8 eV too low. At a charge of +1 the defect can capture an electron from the conduction-band bottom, which frees 1.50 eV. The atoms then move, by 4.9 amu^½ Å in mass-weighted distance, and give 0.36 eV to phonons, so the emission peaks at 1.14 eV. Of that relaxation, 0.12 eV is the correction for the cell's size, mostly for the ions' polarisation beyond it. The motion and its forces are only those within the cell. By the forces that set off that motion, the phonons' mean energy is 18 meV, and so the Huang–Rhys factor is 20. That makes the band 0.19 eV wide at half its height in the cold, and 0.33 eV at 300 K. The two states' parabolas cross 0.90 eV up, which is the classical barrier to capture without light. Any error in HSE06's gap passes into these energies.", "At a charge of +1 the hole is no deeper than so loose a carrier can come out too deep, so it may not be localised at all. An electron that might trap itself beside it wasn't sought. Only the nearest neighbours are listed, so longer bonds may be left out."]}, "run_times": {"this_property": ["Our DFT code, r²SCAN single point (20 atoms, 18 k-points): 20 s on 4 vCPUs (AMD EPYC).", "Our DFT code, r²SCAN single point (20 atoms, 72 k-points): 15 s on 16 vCPUs (AMD EPYC).", "Our DFT code, r²SCAN single point with band energies (20 atoms, 18 k-points, bands at 53 k-points): 15 s on 16 vCPUs (AMD EPYC).", "Our DFT code, r²SCAN single point with band energies (20 atoms, 18 k-points, bands at 5 k-points): 20 s on 4 vCPUs (AMD EPYC).", "Our DFT code, HSE06 single point (20 atoms, 24 k-points): 3.8 min on 32 vCPUs (AMD EPYC).", "Our DFT code, r²SCAN single point with band energies (20 atoms, 36 k-points, bands at 4 k-points): 11 s on 16 vCPUs (AMD EPYC).", "Our DFT code, r²SCAN DFPT Γ-point phonons, permittivity and Born charges with their ground state (20 atoms, 36 k-points, further k-points of its own for the field's response): 3.1 min on 16 vCPUs (Intel Xeon).", "pydefect, finite-size charge corrections, 18 runs: 2 to 8 s each on 4 vCPUs (AMD EPYC), summing to 58 s.", "Its runs, timed or not, include those on the perfect crystal, and any on an element, but not those behind its hull of competing phases."]}}